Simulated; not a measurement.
{"formula": "MgV2Ni9", "space_group": "P4/mmm", "property": "magnetic ground state among collinear orders", "method": {"name": "r²SCAN", "program": "dft", "known_error": "On metals of V to Ni other than oxides and halides in our tests, it told rightly whether a magnet has a net moment or is an antiferromagnet in 82 of 96, made strong magnets' net moments 14% too large on average, and gave moments to 13 of 22 that have no magnetic order. Its competing phases and elements may have used any of our builds. Put on one zero, their energies agreed within 0.13 meV per atom in nine of ten, but about one magnetic run in fifty ended in another state."}, "structure": {"cell": {"a": 3.543, "c": 10.615}, "sites": [["Mg", "1a", 0, 0, 0], ["V", "2g", 0, 0, 0.33], ["Ni", "1c", 0.5, 0.5, 0], ["Ni", "2e", 0, 0.5, 0.5], ["Ni", "2h", 0.5, 0.5, 0.3389], ["Ni", "4i", 0, 0.5, 0.1775]], "relaxed_in": "r²SCAN", "starting_structure": "a calculated one from the Alexandria database"}, "values": {"magnetic_order": "none", "kind_of_order_is_decided_in_this_method": true, "net_moment_μB_per_formula_unit": 0.0}, "ground_state": {"method": "r²SCAN", "program": "dft", "energy_above_hull_meV_per_atom": 9}, "notes_on_the_results": {"notes": ["No lower state came from starting with parallel or opposed spins."]}}